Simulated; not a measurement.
{"formula": "BaGeTeO6", "space_group": "P312", "property": "orbital make-up of the electronic states", "method": {"name": "r²SCAN, with Löwdin's projections of the states", "program": "our DFT code", "known_error": "In our tests on 61 crystals, our DFT code and VASP agreed within 0.05 eV on a centre and 1 point on a share nine times in ten, but another choice of orbitals often changes a share by 10 to 60% of itself, and typically moves a centre by 0.1 eV, or by 0.3 for an early metal's d and 0.7 for a metal's p."}, "notes": ["Our DFT code projects the states on free atoms' orbitals, made orthogonal by Löwdin's method, and our own script averages over energy, so counts and shares are approximate.", "A shell's centre is the mean energy of the middle 80% of its filled states, over all its element's atoms, and its marks are the means around their 10% and 90% points. Its count includes its share of the bonds, so a formally empty shell has one too.", "What a shell has below the lowest energy that is counted, as in the 2s bands of N, O and F, is left out, so its count can be short.", "Energies are from the valence-band top, and states are counted down to −12 eV, or −17 for Ba 5p, Ge 4s and Te 5s. A shell may have gaps between its marks, so its centre is a mean and needn't be a level. Weight in a distant band can pull a mark far out, and the centre too.", "The shares of the highest filled and the lowest empty state are means over any states that are degenerate with them. Those within 0.3 eV can differ, since a flatter band nearby can outweigh that state.", "The rest of the states lies in shells that aren't named, such as most elements' outer s, or in no orbital, as between the atoms. At the lowest empty state it is so large that the named shells are a poor description. Most metals' empty p shells aren't projected on, so their neighbours' counts and shares take in part of that weight.", "The empty d shell of Ba is projected on for the shares, and not for the counts.", "The d shell of Ba is wide enough to take in part of the neighbours' states, so its weight in the filled states can be too high.", "These states are calculated without spin–orbit coupling, which would split Ba 5p and Te 5p.", "The remaining notes are on the crystal's structure and ground state.", "The gap in r²SCAN is typically 20 to 30% too narrow, by our tests."], "values": {"filled_shells": {"Ba 5p": {"electrons_per_atom": 5.9, "centre_eV": -9.59, "lower_mark_eV": -9.9, "upper_mark_eV": -8.1}, "Ge 4s": {"electrons_per_atom": 0.6, "centre_eV": -6.94, "lower_mark_eV": -9.6, "upper_mark_eV": -5.7}, "Ge 4p": {"electrons_per_atom": 0.9, "centre_eV": -3.87, "lower_mark_eV": -5.6, "upper_mark_eV": -2.3}, "Te 5s": {"electrons_per_atom": 0.7, "centre_eV": -9.01, "lower_mark_eV": -10.0, "upper_mark_eV": -7.1}, "Te 5p": {"electrons_per_atom": 1.3, "centre_eV": -4.64, "lower_mark_eV": -5.6, "upper_mark_eV": -3.0}, "O 2p": {"electrons_per_atom": 5.1, "centre_eV": -1.86, "lower_mark_eV": -5.6, "upper_mark_eV": -0.2}}, "shares_within_0.3_eV_of_the_valence_band_top_percent": {"O 2p": 97, "Ba 5d": 1, "the rest": 2}, "shares_within_0.3_eV_of_the_conduction_band_bottom_percent": {"O 2p": 33, "Te 5s": 22, "Ge 4s": 6, "Ba 5d": 1, "the rest": 39}, "shares_of_the_highest_filled_state_percent": {"O 2p": 97, "the rest": 3}, "shares_of_the_lowest_empty_state_percent": {"O 2p": 29, "Te 5s": 20, "Ge 4s": 6, "the rest": 45}}, "structure": {"cell": {"a": 5.11, "c": 5.848}, "sites": [["Ba", "1a", 0, 0, 0], ["Ge", "1d", "1/3", "2/3", 0.5], ["Te", "1f", "2/3", "1/3", 0.5], ["O", "6l", 0.0039, 0.3885, 0.6856]], "relaxed_in": "r²SCAN", "starting_structure": "a calculated one, made by putting other elements into a structure from the Materials Project or the Crystallography Open Database and relaxing it with the learned potential PET-OMat"}, "ground_state": {"method": "r²SCAN", "program": "our DFT code", "energy_above_hull_meV_per_atom": 0, "magnetic_order": "none"}, "notes_on_the_results": {"notes": ["The highest energy at which Ba 5p holds most of the states is −9.31 eV, with no empty range between that and the next filled states."]}, "run_times": {"this_property": ["Our DFT code, r²SCAN single point with density of states, 2 runs (9 atoms, 180 k-points, 1,690-point k-mesh for the density of states): 15 to 34 s each on 16 vCPUs.", "Of these, the runs added for the analysis of the shells (methods run: r²SCAN) used 4.0 vCPU-minutes.", "Of these, the runs added for the analysis of the band edges (methods run: r²SCAN) used 9.1 vCPU-minutes.", "A calculation may also rest on runs that weren't added for it."]}}